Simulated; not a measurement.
{"formula": "NiPdSn4", "space_group": "P4/mmm", "property": "plasma frequency and Fermi velocity", "method": {"name": "r²SCAN", "program": "The DFT code and BoltzTraP2 26.3.1", "known_error": "In our tests on 28 metals, its plasma frequencies missed the measured ones by 13% in the median and were mostly too high, most of all in the magnets Fe and FeSn, at 1.7 and 2.6 times the measured."}, "notes": ["BoltzTraP2 interpolated the bands from 390 irreducible k-points. The sums over the Fermi surface are at 300 K, without spin–orbit coupling. The plasma frequency is Drude's, unscreened. All electrons are taken to have one mean free path λ, which isn't calculated. Correlations that make electrons heavier are left out.", "The remaining notes are on the crystal's structure and ground state.", "r²SCAN puts grey tin, the reference for Sn, about 0.1 eV per atom too far below white tin, the metal (against the real difference in Mehl et al., arXiv:2010.07168). So a metal's formation energy can be about 0.1 eV too high for each Sn atom, as our fit to measured intermetallics also finds, with a wide scatter. That changes its energy above the hull only where elemental Sn is a competing phase."], "values": {"plasma_frequency_eV": 5.98, "rms_fermi_velocity_1e5_m_per_s": 8.92, "resistivity_times_mean_free_path_1e-16_ohm_m2": 13.0, "lowest_plasma_frequency_eV": 5.92, "highest_plasma_frequency_eV": 6.0, "resistivity_times_mean_free_path_along_best_axis_1e-16_ohm_m2": 12.8, "resistivity_times_mean_free_path_along_worst_axis_1e-16_ohm_m2": 13.2}, "structure": {"cell": {"a": 4.48, "c": 6.397}, "sites": [["Ni", "1a", 0, 0, 0], ["Pd", "1d", 0.5, 0.5, 0.5], ["Sn", "4i", 0, 0.5, 0.2414]], "relaxed_in": "r²SCAN", "starting_structure": "a calculated one from the Alexandria database"}, "ground_state": {"method": "r²SCAN", "program": "dft", "energy_above_hull_meV_per_atom": 14, "magnetic_order": "none"}, "notes_on_the_results": {"notes": ["The plasma frequency is 6.00 eV in the ab plane and 5.92 along c, with a root mean square of 5.98. On their own k-mesh, these sums have 0.37 states per eV and atom at the Fermi level.", "The resistivity times λ is 13.2 × 10⁻¹⁶ Ω m² in the ab plane and 12.8 along c, with a harmonic mean of 13.0."]}, "run_times": {"this_property": ["r²SCAN single point with band energies, 2 runs (6 atoms, 360 k-points): 7 s (bands at 72 k-points) and 8 s (bands at 168 k-points) on 4 vCPUs (AMD EPYC).", "r²SCAN single point with band energies, 3 runs (6 atoms, 360 k-points): from 8 s (bands at 390 k-points) to 17 s (bands at 320 k-points) on 16 vCPUs (AMD EPYC), summing to 33 s.", "BoltzTraP2, band interpolation and Boltzmann transport, 3 runs (6 atoms, 4 bands): from 10 s (390 irreducible k-points) to 13 s (168 irreducible k-points) on 4 vCPUs (AMD EPYC), summing to 36 s.", "Together these used 12 vCPU-minutes."]}}